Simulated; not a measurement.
{"formula": "SrLaAgS3", "space_group": "Pnma", "property": "Bader charges", "method": {"name": "r²SCAN, with Bader's analysis of the density", "program": "our DFT code", "known_error": "In our tests on over 100 crystals, our DFT code's and VASP's mean charges of an element differed by 0.01 e in the median, and by about 0.3 e at most, in perchlorates, where our DFT code's match a calculation with all the electrons."}, "notes": ["Sites are numbered by element in the order of the structure's list, and are given only where an element's atoms differ by 0.05 e or more.", "A Bader charge is not an oxidation state: in a salt it's usually smaller, and in an alloy it also counts how the atoms share the space.", "Our own script averages the atoms' charges, and gives any maximum of the density on a bond between two like atoms of a non-metal or metalloid to those atoms.", "The remaining notes are on the crystal's structure and ground state.", "r²SCAN puts Cu's and Ag's filled d levels too high, so such a compound's gap is typically 0.6 to 1.1 eV too narrow, and can close."], "structure": {"cell": {"a": 11.427, "b": 4.259, "c": 11.86}, "sites": [["Ag", "4c", 0.2463, 0.25, 0.2164], ["Sr", "4c", 0.3219, 0.25, 0.4969], ["La", "4c", 0.4902, 0.25, 0.8165], ["S", "4c", 0.0428, 0.25, 0.1404], ["S", "4c", 0.2211, 0.25, 0.822], ["S", "4c", 0.3954, 0.25, 0.0588]], "relaxed_in": "r²SCAN", "starting_structure": "a calculated one from the Open Quantum Materials Database"}, "values": {"mean_charges_e": {"Ag": 0.24, "Sr": 1.55, "La": 1.93, "S": -1.24}, "charges_of_unlike_sites_e": {"S1": -1.29, "S2": -1.18, "S3": -1.25}, "mean_basin_volumes_Å3": {"Ag": 19.5, "Sr": 19.0, "La": 21.3, "S": 28.2}}, "ground_state": {"method": "r²SCAN", "program": "our DFT code", "energy_above_hull_meV_per_atom": 34, "magnetic_order": "none"}, "run_times": {"this_property": ["Our DFT code, r²SCAN single point with Bader charges (24 atoms, 84 k-points): 17 s on 16 vCPUs (Intel Xeon)."]}}